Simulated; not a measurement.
{"formula": "PdAu3", "space_group": "I4/mmm", "property": "relaxed structure and formation energy", "method": {"name": "r²SCAN", "program": "dft", "known_error": "On alloys and other crystals with few anions or none in our tests, it missed measured formation enthalpies by 0.05 eV per atom and volumes by 1.5% on average. Its competing phases and elements may have used any of our builds. Put on one zero, their energies agreed within 0.13 meV per atom in nine of ten, but about one magnetic run in fifty ended in another state."}, "notes": ["A learned potential took the relaxation's first steps, and DFT finished it. No distortion of lower symmetry was looked for, except any that an order of spins or orbitals brings, so the crystal may be unstable against one.", "The values with spin–orbit coupling rest on a further run, with no atom moved. All the others leave it out.", "The hull is built from a list of measured and predicted phases of these elements, in the same method. Most of those were relaxed by a learned potential and then loosely by DFT, which in a few left the potential's cell as it was.", "In our tests the cohesive energies of 22 transition metals missed by 0.4 eV per atom on average, and a compound carries its elements' errors in proportion.", "The states at the Fermi level are averaged over about 0.1 eV.", "A label such as Au1 counts that element's sites, in the structure's order.", "The formation energy is relative to fcc Pd (ferromagnetic in r²SCAN, unlike the real metal; the moments lower that metal by about 10 meV per Pd atom) and fcc Au.", "The relaxed crystal is itself among the listed phases, one from the Materials Project."], "values": {"formation_energy_eV_per_atom": -0.093, "energy_above_hull_meV_per_atom": 0, "cohesive_energy_eV_per_atom": 3.68, "band_gap_eV": 0.0, "states_at_fermi_level_per_eV_per_atom": 0.3, "unenhanced_sommerfeld_coefficient_mJ_per_K2_per_mol_of_atoms": 0.7, "density_g_per_cm3": 17.21, "volume_Å3_per_atom": 16.82, "magnetic_order": "none", "formation_energy_with_spin_orbit_eV_per_atom": -0.099, "band_gap_with_spin_orbit_eV": 0.0, "states_at_fermi_level_with_spin_orbit_per_eV_per_atom": 0.31, "dimensions_of_bonding": 3, "is_polar": false, "nearest_neighbours_Å": {"Au–Au": 2.86, "Pd–Au": 2.86}, "neighbours": {"Pd": "12 Au (8 at 2.86 and 4 at 2.92 Å) [cuboctahedron]", "Au1": "8 Au at 2.86 Å and 4 Pd at 2.92 Å [cuboctahedron]", "Au2": "4 Pd at 2.86 Å and 8 Au (4 at 2.86 and 4 at 2.92 Å) [cuboctahedron]"}, "lowest_mixture_of_other_formulas": [{"formula": "Pd3Au8", "space_group": "C2/m", "share_of_atoms": 0.786, "formation_energy_eV_per_atom": -0.099, "structure_is_from": "Alexandria"}, {"formula": "PdAu5", "space_group": "Cmmm", "share_of_atoms": 0.214, "formation_energy_eV_per_atom": -0.064, "structure_is_from": "Alexandria"}], "energy_above_that_mixture_meV_per_atom": -1}, "measured": ["Measured on PdAu3 (alloy, Fm-3m): formation enthalpy -32 kJ/mol (298 K, direct reaction calorimetry)."], "structure": {"cell": {"a": 4.129, "c": 7.894}, "sites": [["Pd", "2a", 0, 0, 0], ["Au", "2b", 0, 0, 0.5], ["Au", "4d", 0, 0.5, 0.25]], "relaxed_in": "r²SCAN", "before_relaxation": {"source": "a calculated one from the Materials Project", "space_group": "I4/mmm", "cell": {"a": 4.105, "c": 8.005}, "sites": [["Pd", "2a", 0, 0, 0], ["Au", "2b", 0, 0, 0.5], ["Au", "4d", 0, 0.5, 0.25]]}}, "notes_on_the_results": {"notes": ["Another structure of this formula, one built by analogy with a form of PdCu₃, in space group P4/mmm, lies 1 meV per atom below the crystal, which counts as a tie, and has nearly the same volume.", "No lower state came from starting with parallel spins."]}, "run_times": {"relaxation_and_ground_state": ["The learned potential PET-MAD, first guess at the structure, which DFT may not use (4 atoms): 10 s on 4 vCPUs (Intel Xeon).", "r²SCAN single point, 4 runs (4 atoms): from 3 s (432 k-points, light settings) to 12 s (432 k-points, spin-polarised, light settings) on 4 vCPUs, summing to 26 s.", "r²SCAN relaxation, 2 runs (4 atoms): 8 s (600 k-points, 5 steps) and 62 s (3,456 k-points, 8 steps) on 4 vCPUs (Intel Xeon).", "r²SCAN single point with band energies (4 atoms, 800 k-points, bands at 301 k-points): 10 s on 4 vCPUs (Intel Xeon 6975P-C).", "r²SCAN single point with density of states (4 atoms, 2,025 k-points): 12 s on 4 vCPUs (Intel Xeon 6975P-C).", "r²SCAN+SOC single point with density of states (4 atoms, 2,025 k-points): 31 s on 4 vCPUs (Intel Xeon 6975P-C).", "Together these used 11 vCPU-minutes."]}}